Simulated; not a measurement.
{"formula": "CePuH4", "space_group": "P4/mmm", "property": "magnetic ground state among collinear orders", "method": {"name": "r²SCAN", "program": "dft", "known_error": "On compounds of Ce, Yb and the actinides in our tests, it told rightly whether a magnet has a net moment or is an antiferromagnet in 29 of 41, and gave moments to 30 of 43 that have no magnetic order."}, "notes": ["The moments are spins alone, and a site's is that within a sphere whose radius is about 0.4 of its atom's shortest bond.", "r²SCAN leaves the 4f electron of trivalent Ce at the Fermi level, which can make an insulator a metal. A partly filled 4f shell has several states in r²SCAN, and a calculation can end in one that is up to 0.1 eV per atom above the lowest.", "A partly filled 5f shell has several states in r²SCAN, and a calculation can end in one that is up to 0.1 eV per atom above the lowest, with another gap and another ranking of the magnetic orders. In our tests, r²SCAN's volumes for metals with moments on plutonium ran from 6% too small to 10% too large.", "The moments on plutonium are the spins alone, without the orbital moment, which opposes the spin and is usually as large or larger. The real moments on plutonium, and their order, may be quite different, and in many such metals they vanish. With five 5f electrons plutonium's real moment is about 1 μB at most, and with six it is zero, so a larger spin here doesn't mean a larger real moment.", "The fillings of the 5f orbitals in these states weren't compared, so some of the difference between them may not be a coupling of the spins.", "Spin–orbit coupling, which is left out, splits the 5f bands of plutonium, and DFT can miss strong correlation in them, so the real states at the Fermi level may be quite different.", "r²SCAN can give a metal moments that are too large, or that the real one lacks, and can choose the wrong order.", "The moment on Ce is the spin alone, without the orbital moment, which opposes the spin and is usually larger."], "caution": "Some of these results are doubtful; see the notes after them.", "structure": {"cell": {"a": 3.845, "c": 5.435}, "sites": [["Ce", "1a", 0, 0, 0], ["Pu", "1d", 0.5, 0.5, 0.5], ["H", "4i", 0, 0.5, 0.2591]], "relaxed_in": "r²SCAN", "starting_structure": "a calculated one from the Alexandria database"}, "values": {"magnetic_order": "antiferromagnetic", "kind_of_order_is_decided_in_this_method": true, "net_moment_μB_per_formula_unit": 0.0, "site_moments_μB": {"Ce": [0.93, -0.93], "Pu": [4.46, -4.46]}, "list_of_orders": [{"order": "the ground state's order (spins opposed in half of the Pu–Pu pairs at 3.87 Å, all at 5.47 Å and half of the Ce–Pu pairs at 3.87 Å)", "energy_meV_per_magnetic_atom": -54}, {"order": "spins opposed in half of the Pu–Pu pairs at 3.87 Å, 2/3 at 5.47 Å and half of the Ce–Pu pairs at 3.87 Å", "energy_meV_per_magnetic_atom": -28}, {"order": "parallel spins", "energy_meV_per_magnetic_atom": 0}, {"order": "spins opposed in all of the Pu–Pu pairs at 3.87 Å, 1/3 at 5.47 Å and half of the Ce–Pu pairs at 3.87 Å", "energy_meV_per_magnetic_atom": 1.2}, {"order": "Ce opposed to Pu (spins opposed in none of the Pu–Pu pairs at 3.87 Å, none at 5.47 Å and all of the Ce–Pu pairs at 3.87 Å)", "energy_meV_per_magnetic_atom": 122}]}, "ground_state": {"method": "r²SCAN", "program": "dft", "energy_above_hull_meV_per_atom": 3}, "notes_on_the_results": {"notes": ["By their coarse meshes of k-points, the list's energies can be several meV off.", "Pu spins are opposed in half of the Pu–Pu pairs at 3.85 Å and in all at 5.44 Å. Ce spins are opposed in half of the Ce–Ce pairs at 3.85 Å and in all at 5.44 Å. The spins form alternating (101) layers, 3.1 Å apart.", "This is the lowest state found from seven collinear starts. The list's distances and energies, per Ce or Pu atom, are from rougher runs with fewer k-points, on the structure relaxed from parallel spins. With the two compared states relaxed and with the full k-points, this state lies 84 meV per Ce or Pu atom below parallel spins. The list leaves out further states, from +10.5 up.", "In its magnetic order, a distortion strains the crystal by up to 0.8% and shifts atoms by up to 0.03 Å, which is averaged out in the structure that is given.", "Its bands and formation energy have no values with spin–orbit coupling, since the further runs for that didn't find the crystal's magnetic state again.", "Their spin moments in μB with the coupling, and in brackets without it, are: Ce 0.90 (0.92), Pu 4.21 (4.44), net 5.23 (5.51) per formula unit.", "The ground state's bands, in r²SCAN, touch or overlap only slightly, and that functional can close a real gap."]}}